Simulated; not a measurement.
{"formula": "Cu2MnS3", "space_group": "Fdd2", "property": "orbital make-up of the electronic states", "method": {"name": "r²SCAN, with Löwdin's projections of the states", "program": "our DFT code", "known_error": "In our tests on 61 crystals, our DFT code and VASP agreed within 0.05 eV on a centre and 1 point on a share nine times in ten, but another choice of orbitals often changes a share by 10 to 60% of itself, and typically moves a centre by 0.1 eV, or by 0.3 for an early metal's d and 0.7 for a metal's p."}, "notes": ["Our DFT code projects the states on free atoms' orbitals, made orthogonal by Löwdin's method, and our own script averages over energy, so counts and shares are approximate.", "A shell's centre is the mean energy of the middle 80% of its filled states, over all its element's atoms, and its marks are the means around their 10% and 90% points. Its count includes its share of the bonds, so a formally empty shell has one too.", "Energies are from the Fermi level, and states are counted down to −12 eV, or −17 for S 3p. A shell may have gaps between its marks, so its centre is a mean and needn't be a level. Weight in a distant band can pull a mark far out, and the centre too.", "Densities of states are of both spins, and are converged to about 5%, except beside narrow peaks and in dips. Those at the Fermi level are averaged over about 0.1 eV, so beside a steep edge they take in its tail.", "The rest of the states lies in shells that aren't named, such as most elements' outer s, or in no orbital, as between the atoms. Most metals' empty p shells aren't projected on, so their neighbours' counts and shares take in part of that weight.", "The remaining notes are on the crystal's structure and ground state.", "Without a U, r²SCAN can turn an insulating sulfide or selenide with moments into a metal, as r²SCAN did GaV₄S₈ in our tests, though most such metals had no gap in HSE06 either.", "r²SCAN can give a metal moments that are too large, or that the real one lacks, and can choose the wrong order."], "structure": {"cell": {"a": 7.442, "b": 22.274, "c": 10.544}, "sites": [["Cu", "8a", 0, 0, 0], ["Cu", "8a", 0, 0, 0.4983], ["Cu", "16b", 0.0039, 0.1669, 0.4967], ["Mn", "16b", 0.004, 0.3321, 0.4978], ["S", "16b", -0.0046, 0.4178, 0.372], ["S", "16b", 0.0004, 0.2508, 0.8711], ["S", "16b", -0.0018, 0.0832, 0.3747]], "relaxed_in": "r²SCAN", "starting_structure": "a calculated one from the Alexandria database"}, "values": {"filled_shells": {"Cu 3d": {"electrons_per_atom": 9.5, "centre_eV": -2.45, "lower_mark_eV": -4.2, "upper_mark_eV": -0.9}, "Mn 3d": {"electrons_per_atom": 5.3, "centre_eV": -2.96, "lower_mark_eV": -4.7, "upper_mark_eV": -0.9}, "S 3p": {"electrons_per_atom": 4.9, "centre_eV": -3.6, "lower_mark_eV": -5.3, "upper_mark_eV": -0.7}}, "states_at_the_fermi_level_per_eV_per_atom": 0.46, "mean_states_per_eV_per_atom_in_ranges_from_the_fermi_level": {"−1.5 to 0 eV": 0.93, "−0.3 to 0 eV": 0.69, "0 to 0.3 eV": 0.43, "0 to 1.5 eV": 0.22}, "shares_at_the_fermi_level_percent": {"S 3p": 51, "Cu 3d": 31, "Mn 3d": 13, "the rest": 5}, "states_at_the_fermi_level_per_eV_per_atom_of_its_element": {"Cu 3d": 0.43, "Mn 3d": 0.36, "S 3p": 0.47}}, "ground_state": {"method": "r²SCAN", "program": "our DFT code", "energy_above_hull_meV_per_atom": 16, "magnetic_order": "ferrimagnetic"}, "notes_on_the_results": {"notes": ["Within 1.5 eV of the Fermi level the density of states, per eV and atom and averaged over about 0.1 eV, is highest (1.12) at −1.00 eV. It stays above half of that from −2.93 to −0.08 eV, which reaches beyond those 1.5 eV. Within 1.5 eV of the Fermi level it is lowest (0.019) at the upper end of that range."]}, "run_times": {"this_property": ["Our DFT code, r²SCAN single point with density of states (24 atoms, 6×6×6 k-mesh, 11×11×11 k-mesh for the density of states, spin-polarised): 13 min on 16 vCPUs (AMD EPYC)."]}}